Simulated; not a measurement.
{"series": "Fe through openings in monolayer 1H-TaS₂", "what_changes": "the opening", "about": "These values are gathered from the members' own records, and the series may have further members that aren't given here. A pair of members is compared in the methods that have both. The methods disagree on it if two put it in opposite orders, each by more than any stated margin, and it's otherwise too close to tell if one is within that margin. Signs are counted likewise. A percentage is null where the mean size is within the margin. Agreement between methods doesn't show that they're right.", "quantities": [{"quantity": "the barrier for one neutral atom to pass through, from where it lands on the upper face (0 where it falls into the opening; a low one can hide a deep trap, as it leaves out the energy to get away), in eV", "methods_and_checks": ["Plane-wave PAW DFT in our DFT code, on a neutral, free-standing sheet. r²SCAN+rVV10 (in TaS₂ and NbS₂, rev-vdW-DF2) relaxed the minima and paths, which the learned potential PET-MAD-S 1.6 proposed, and the other functionals are single points at its structures. The barriers are unchecked, as we found no measured one for a metal's passage through a known opening. Against related measurements, mostly on supported sheets or bulk crystals, r²SCAN+rVV10 missed two of our marks. Taking a top under the free atom's energy plus 0.3 eV as passable, it gave 4 of 5 reported outcomes (3 of them inferred with DFT's help), but not the only one that was blocked, Au at bilayer silica. For K on graphene it gave a binding 46% (0.46 eV) stronger, and a height just over 7% lower, than those on graphite, against marks of 25% and 7%. It met our marks on 6 bond lengths in graphene's holes (1.2% off on average; 4 are EXAFS fits of N-doped carbon powders) and on adatoms' sites and magnetism (5 of 6 right, but not Co's site). The search can miss a lower path or minimum. A second one, with other random starts and twice the effort, moved 5 of 58 random cases' barriers by over 0.1 eV: one down by 0.4 eV (53%), and four up by 8 to 14%. Another learned potential led DFT to a barrier over 0.1 eV lower in 2 of 27 (by 4 to 5%), and to such a deeper minimum in 1 of 28 (by 7% of its binding). Cells about twice as large moved 10 barriers by 0.05 eV on average (1.5% of their mean, but 45% of the smallest), and their binding energies by up to 7%, though the cases that depend most on the k-mesh weren't among them. In 4 cases VASP, on the same structures, differed by up to 0.02 eV in the barrier (at most 8%) and up to 0.13 eV in the binding energy (29% of that one)."], "members": [{"member": "O in place of one S of the upper face", "note": "In rev-vdW-DF2 the cell's moment is 5 μB at the upper landing and 1 at the top, so the barrier assumes that the spin changes freely on the way. The path crosses the sheet about 3.8 Å from the defect's middle, and so beside the opening.", "rev-vdW-DF2": 2.13, "r²SCAN+rVV10": 2.69, "RPBE": 2.4}, {"member": "no defect", "note": "In rev-vdW-DF2 the cell's moment is 5 μB at the upper landing and 1 at the top, so the barrier assumes that the spin changes freely on the way.", "rev-vdW-DF2": 2.34, "r²SCAN+rVV10": 2.85, "RPBE": 2.63}, {"member": "one S vacancy in the upper face", "note": "From above the atom can stop at a height of 1.8 Å, but a way that never rises more than 0.1 eV above that leads on to a minimum that is 0.13 eV lower, in rev-vdW-DF2 on the coarser k-mesh. So that minimum is taken as the landing.", "rev-vdW-DF2": 1.69, "r²SCAN+rVV10": 2.02, "RPBE": 1.86}, {"member": "one Ta vacancy", "note": "From above the atom relaxes as far as it does from below, so no barrier was found on the way in. What holds it back is the depth of its minimum. Another drop stopped further out, at a height of 1.9 Å and 3.8 eV higher in rev-vdW-DF2, and the hop in from there wasn't climbed. In rev-vdW-DF2 the opening holds the atom 4.5 eV more tightly than the perfect sheet does, so getting away costs more than passing.", "rev-vdW-DF2": 0.0}, {"member": "two S vacancies, one in each face and as close as they can be", "note": "In rev-vdW-DF2 the cell's moment is 0 μB at the upper landing and 1 at the top, so the barrier assumes that the spin changes freely on the way.", "rev-vdW-DF2": 1.76, "r²SCAN+rVV10": 1.6, "RPBE": 1.84}], "agreement": {"margin": 0.1, "all methods": {"on_each_member's_sign": {"agree": 4, "disagree": 0}, "on_each_pair's_order": {"agree": 5, "disagree": 0, "too_close_to_tell": 1}}, "r²SCAN+rVV10 against rev-vdW-DF2": {"on_each_member's_sign": {"agree": 4, "disagree": 0}, "on_each_pair's_order": {"agree": 5, "disagree": 0, "too_close_to_tell": 1}, "mean_difference": 0.31, "mean_absolute_difference_as_percent_of_the_mean_size": 19.7, "mean_absolute_difference_in_changes_between_members_as_percent_of_their_mean_size": 100.9}, "RPBE against rev-vdW-DF2": {"on_each_member's_sign": {"agree": 4, "disagree": 0}, "on_each_pair's_order": {"agree": 5, "disagree": 0, "too_close_to_tell": 1}, "mean_difference": 0.203, "mean_absolute_difference_as_percent_of_the_mean_size": 10.2, "mean_absolute_difference_in_changes_between_members_as_percent_of_their_mean_size": 31.5}}}, {"quantity": "the atom's binding energy in the deepest minimum that was found at the opening with the sheet's atoms in their places, from the free atom (positive where it binds), in eV", "methods_and_checks": ["Plane-wave PAW DFT in our DFT code, on a neutral, free-standing sheet. r²SCAN+rVV10 (in TaS₂ and NbS₂, rev-vdW-DF2) relaxed the minima and paths, which the learned potential PET-MAD-S 1.6 proposed, and the other functionals are single points at its structures. The barriers are unchecked, as we found no measured one for a metal's passage through a known opening. Against related measurements, mostly on supported sheets or bulk crystals, r²SCAN+rVV10 missed two of our marks. Taking a top under the free atom's energy plus 0.3 eV as passable, it gave 4 of 5 reported outcomes (3 of them inferred with DFT's help), but not the only one that was blocked, Au at bilayer silica. For K on graphene it gave a binding 46% (0.46 eV) stronger, and a height just over 7% lower, than those on graphite, against marks of 25% and 7%. It met our marks on 6 bond lengths in graphene's holes (1.2% off on average; 4 are EXAFS fits of N-doped carbon powders) and on adatoms' sites and magnetism (5 of 6 right, but not Co's site). The search can miss a lower path or minimum. A second one, with other random starts and twice the effort, moved 5 of 58 random cases' barriers by over 0.1 eV: one down by 0.4 eV (53%), and four up by 8 to 14%. Another learned potential led DFT to a barrier over 0.1 eV lower in 2 of 27 (by 4 to 5%), and to such a deeper minimum in 1 of 28 (by 7% of its binding). Cells about twice as large moved 10 barriers by 0.05 eV on average (1.5% of their mean, but 45% of the smallest), and their binding energies by up to 7%, though the cases that depend most on the k-mesh weren't among them. In 4 cases VASP, on the same structures, differed by up to 0.02 eV in the barrier (at most 8%) and up to 0.13 eV in the binding energy (29% of that one)."], "members": [{"member": "O in place of one S of the upper face", "note": "The path crosses the sheet about 3.8 Å from the defect's middle, and so beside the opening.", "rev-vdW-DF2": 4.57, "r²SCAN+rVV10": 3.67, "RPBE": 3.6}, {"member": "no defect", "rev-vdW-DF2": 4.33, "r²SCAN+rVV10": 3.96, "RPBE": 3.55}, {"member": "one S vacancy in the upper face", "rev-vdW-DF2": 4.06, "r²SCAN+rVV10": 3.91, "RPBE": 3.29}, {"member": "one Ta vacancy", "rev-vdW-DF2": 8.8, "r²SCAN+rVV10": 8.22, "RPBE": 7.94}, {"member": "two S vacancies, one in each face and as close as they can be", "rev-vdW-DF2": 4.92, "r²SCAN+rVV10": 4.11, "RPBE": 3.87}], "agreement": {"margin": 0.1, "all methods": {"on_each_member's_sign": {"agree": 5, "disagree": 0}, "on_each_pair's_order": {"agree": 7, "disagree": 2, "too_close_to_tell": 1}}, "r²SCAN+rVV10 against rev-vdW-DF2": {"on_each_member's_sign": {"agree": 5, "disagree": 0}, "on_each_pair's_order": {"agree": 7, "disagree": 2, "too_close_to_tell": 1}, "mean_difference": -0.562, "mean_absolute_difference_as_percent_of_the_mean_size": 10.5, "mean_absolute_difference_in_changes_between_members_as_percent_of_their_mean_size": 19.3}, "RPBE against rev-vdW-DF2": {"on_each_member's_sign": {"agree": 5, "disagree": 0}, "on_each_pair's_order": {"agree": 9, "disagree": 0, "too_close_to_tell": 1}, "mean_difference": -0.886, "mean_absolute_difference_as_percent_of_the_mean_size": 16.6, "mean_absolute_difference_in_changes_between_members_as_percent_of_their_mean_size": 7.4}}}]}